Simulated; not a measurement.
{"formula": "Ca2Au6Sn3", "space_group": "P-62m", "property": "electric field gradients and quadrupole couplings", "method": {"name": "r²SCAN", "program": "dft", "known_error": "These runs use's own PAW data, which differ from the ground state's."}, "notes": ["The gradients are for atoms at rest. Vzz is the tensor's principal value of largest size. A coupling is the size of eQVzz/h, for the isotope's tabulated quadrupole moment Q (Stone, IAEA, INDC(NDS)-0833, 2021). A site's number counts its element's sites in the structure's order.", "Spin–orbit coupling is left out, which can move the gradients at and beside Au and Sn. In our tests it moved some heavy elements' by next to nothing, and Bi's in Bi₂Se₃ by over half."], "caution": "Some of these results are doubtful; see the notes after them.", "values": {"sites": {"Ca": {"Vzz_1e21_V_per_m2": 0.84, "asymmetry": 0.0, "isotope": "43Ca", "quadrupole_coupling_size_MHz": 0.826, "highest_NQR_line_MHz": 0.177}, "Au1": {"Vzz_1e21_V_per_m2": 11.5, "asymmetry": 0.72, "Vzz_axis": "at right angles to c", "isotope": "197Au", "quadrupole_coupling_size_MHz": 152, "highest_NQR_line_MHz": 82.5}, "Au2": {"Vzz_1e21_V_per_m2": -12.2, "asymmetry": 0.76, "Vzz_axis": "at right angles to c", "isotope": "197Au", "quadrupole_coupling_size_MHz": 161, "highest_NQR_line_MHz": 87.8}, "Sn": {"Vzz_1e21_V_per_m2": null}}}, "structure": {"cell": {"a": 8.019, "c": 4.625}, "sites": [["Ca", "2c", "1/3", "2/3", 0], ["Au", "3f", 0.2026, 0, 0], ["Au", "3g", 0.6976, 0, 0.5], ["Sn", "3g", 0.3699, 0, 0.5]], "relaxed_in": "r²SCAN", "starting_structure": "a guess, made by putting other elements into a known structure and scaling its cell"}, "ground_state": {"method": "r²SCAN", "program": "dft", "energy_above_hull_meV_per_atom": 85, "magnetic_order": "none"}, "notes_on_the_results": {"notes": ["In 10²¹ V/m², Vzz comes out as −1.04 (asymmetry 0.17) at Sn. That isn't given as a value, since it changes much with the k-points.", "By Löwdin's projections in the DFT code, Au1's d orbitals hold 9.70 electrons, and dxy + dx²−y² − (dxz + dyz)/2 − dz² is −0.07, with z along the axis of Vzz; Au2's d orbitals hold 9.69 electrons, and dxy + dx²−y² − (dxz + dyz)/2 − dz² is +0.07, with z along the axis of Vzz. These counts move charge from anions to cations, so they compare only between sites with like neighbours, and to about 0.03 electron. A positive imbalance makes Vzz more positive, but uneven p orbitals, which aren't counted, often outweigh it.", "The gradient at Au1 and Au2 is less sure than the known error says. Those of linear gold(I) were 11 to 38% too small, and those of square-planar gold(III) up to 1.9 mm/s off, most of all where the measured one is near zero.", "At Ca, a coarser mesh of k-points may change the gradient by up to a quarter, or by 0.04 × 10²¹ V/m² where it is small."]}, "run_times": {"this_property": ["r²SCAN single point with electric field gradients (11 atoms, 896 k-points): 85 s on 4 vCPUs (Intel Xeon).", "r²SCAN single point with electric field gradients on a coarser k-mesh as a check (11 atoms, 396 k-points): 92 s on 4 vCPUs (Intel Xeon).", "r²SCAN single point (11 atoms, 396 k-points): 74 s on 4 vCPUs (Intel Xeon).", "Together these used 17 vCPU-minutes."]}}